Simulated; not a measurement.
{"formula": "SrGe2", "space_group": "P-3m1", "property": "relaxed structure and ground state", "method": {"name": "PBEsol", "program": "dft", "in_general": "The crystal is relaxed with density functional theory in a plane-wave PAW code, using PBEsol, a GGA functional, with spin. DFT starts from a learned potential's guess (PET-MAD or PET-OMat) where that lies near the starting structure, and from the starting structure too where the guess goes far. A few collinear magnetic orders are tried wherever a moment survives, and the relaxation keeps the starting symmetry unless such an order lowers it. All this is at 0 K, for perfectly ordered crystals, without zero-point energy, spin–orbit coupling, a Hubbard U or long-range dispersion forces."}, "values": {"volume_Å3_per_atom": 24.69, "density_g_per_cm3": 5.22, "formation_energy_eV_per_atom": -0.542, "band_gap_eV": 0.0, "magnetic_order": "none"}, "structure": {"cell": {"a": 4.111, "c": 5.061}, "sites": [["Sr", "1a", 0, 0, 0], ["Ge", "2d", "1/3", "2/3", 0.4035]], "relaxed_in": "PBEsol", "starting_structure": "a measured one from the Crystallography Open Database", "before_relaxation": {"space_group": "P-3m1", "cell": {"a": 4.104, "c": 5.165}, "sites": [["Sr", "1a", 0, 0, 0], ["Ge", "2d", "1/3", "2/3", 0.406]]}}, "measured": ["Measured at an unlisted temperature: a = 4.104 Å and c = 5.165 Å (Zeitschrift für Naturforschung B 34, 524, 1979; COD 7221212). That crystal was made under high pressure. The relaxed volume is 1.7% smaller. In the measured cell, the relaxed fractional coordinates put every atom within 0.02 Å of its measured place."], "notes_on_the_results": {"notes": ["Relaxed SrGe₂: space group P-3m1, 3 atoms in the primitive cell, 24.69 Å³ per atom, 5.22 g/cm³", "Neighbours: Sr has 6 Ge at 3.13 Å [octahedron, angles 82 to 98°]. Ge has 3 Ge at 2.57 Å and 3 Sr at 3.13 Å.", "Formation energy: −0.542 eV per atom, from fcc Sr (space group Fm-3m) and Ge (space group Fd-3m).", "Magnetism: no moments survive from a start with parallel spins.", "Band gap (PBEsol): none, as the valence and conduction bands overlap, by at least 0.51 eV. The density of states at the Fermi level, averaged over about 0.1 eV, is 0.14 per eV per atom."]}, "run_times": {"this_calculation": ["PBEsol single point, 3 runs (3 atoms): from 4 s (144 k-points, spin-polarised) to 5 s (525 k-points, light settings) on 4 vCPUs (Intel Xeon), summing to 14 s.", "PBEsol relaxation (3 atoms, 486 k-points, 6 steps): 7 s on 4 vCPUs (Intel Xeon).", "PBEsol relaxation (3 atoms, 3,328 k-points, 6 steps): 5 s on 16 vCPUs (AMD EPYC).", "PBEsol single point with band energies, 4 runs (3 atoms, 800 k-points): from 3 s (bands at 21 k-points) to 16 s (bands at 1,210 k-points) on 4 vCPUs, summing to 34 s.", "Together these used 5.0 vCPU-minutes."]}}